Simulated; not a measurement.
{"formula": "PbTiO3", "space_group": "C2/c", "property": "point defect", "of": {"defect": "interstitial H"}, "method": {"name": "r²SCAN supercell at one k-point, searched from several starting structures in PBEsol, corrected for its size, and set against HSE06's band edges", "program": "VASP 6.6.1, with our DFT code for the band edges and the permittivity, and pydefect 0.10.1 for the correction", "known_error": "Hydrogen's levels were 0.07 eV from measured ones on average in eight semiconductors, though in wide gaps it came out deep where a shallow state is also seen; formation energies were 0.5 eV off for Schottky and Frenkel pairs, nearly all in halides, and a like calculation of neutral oxygen vacancies was 0.8 eV off."}, "notes": ["Charges from +1 to −1 were calculated, in a supercell of 60 atoms whose images lie 9.5 Å apart. There, at one mean-value k-point, away from Γ, VASP relaxed twelve defect structures with PBEsol, and then, with r²SCAN, the best at each charge that the defect held. A relaxation stops, often at its first step in the second functional, once it is predicted to gain under 4 meV more in the first or 8 meV in the second, and that gain is counted. One that runs out of steps may have up to 50 meV left. The size correction (after Kumagai and Oba) uses a static permittivity of 22 to 56 by axis.", "Only its likeliest places were calculated, so a lower one may have been missed. Only the nearest neighbours are listed, so longer bonds may be left out. In such a compound of Pb and Ti, HSE06's gap may be too wide as well as too narrow, and the levels' depths err with it. The edges' error also passes into the formation energies of charged states, and of those with a shallow or localised carrier.", "The remaining notes are on the crystal's structure and ground state.", "In a wide-gap oxide of Ti, V, Nb, Ta, Mo or W, the gap in r²SCAN is typically 0 to 15% below the measured edge of absorption, by our tests."], "caution": "The crystal's structure or ground state is in some doubt; see the notes after the results.", "values": {"host_band_gap_eV": 3.85, "stable_charges": [1, -1], "transition_levels": [{"charges": "+1/-1", "above_valence_band_eV": 3.02, "below_conduction_band_eV": 0.83}], "formation_energy_with_fermi_level_at_valence_band_top_eV": {"+1": -1.82, "-1": 4.23}, "formation_energy_with_fermi_level_in_mid_gap_eV": 0.11, "growth_for_these_energies": {"favours_the_defect": "most", "chemical_potentials_from_elements_at_0_K_eV": {"H": -0.71}, "in_equilibrium_with": ["H₂ gas at 1000 K and 1 bar"]}}, "structure": {"cell": {"a": 10.282, "b": 11.968, "c": 5.163, "beta": 88.39}, "sites": [["Pb", "8f", 0.1973, 0.1523, 0.2499], ["Ti", "4e", 0, 0.4304, 0.25], ["Ti", "4e", 0, 0.6977, 0.25], ["O", "8f", 0.0962, 0.4388, 0.9158], ["O", "8f", 0.102, 0.323, 0.4198], ["O", "8f", 0.1381, 0.2159, 0.8516]], "relaxed_in": "r²SCAN", "starting_structure": "a calculated one from the Alexandria database"}, "ground_state": {"method": "r²SCAN", "program": "our DFT code", "energy_above_hull_meV_per_atom": 44, "magnetic_order": "none"}, "notes_on_the_results": {"notes": ["Aligned by the mean electrostatic potential, HSE06's valence-band top lies 0.45 eV below r²SCAN's, and its conduction-band bottom 0.42 eV above r²SCAN's, whose gap is 2.99 eV with the supercell's settings. These values leave out spin–orbit coupling, which narrows the ground state's gap by 0.09 eV. Unless it is said below, a deep level stays put while those edges move, so its depth changes by that edge's shift.", "The level (+1/−1) takes more than one electron at once (negative U), and there the charge 0 lies 0.11 eV higher with its electron self-trapped (and its self-interaction taken out).", "At a charge of +1, it has 1 O at 0.97 Å. At a charge of −1, it has 2 Pb at 2.13 Å.", "The following capture's numbers are only for information, and aren't settled, since one of its two states is never stable. At a charge of 0 the defect can capture a hole from the valence-band top, which frees 3.13 eV. The atoms then move, by 1.8 amu^½ Å in mass-weighted distance, and give 0.83 eV to phonons, so the emission peaks at 2.30 eV. Of that relaxation, 0.31 eV is the correction for the cell's size, mostly for the ions' polarisation beyond it. The motion and its forces are only those within the cell. By the forces that set off that motion, the phonons' mean energy is 67 meV, and so the Huang–Rhys factor is 12. That makes the band 0.55 eV wide at half its height in the cold, and 0.60 eV at 300 K. The two states' parabolas cross 1.6 eV up, which is the classical barrier to capture without light. Any error in HSE06's gap passes into these energies. This capture is at the level (+1/0), 3.13 eV above the valence-band top and 0.73 eV below the conduction-band bottom. That isn't among the levels above, since the state at a charge of 0 misses being stable by 0.11 eV where it comes nearest. In that state the electron traps itself. 61% of its orbital is on one Ti, with 23% on another Ti nearby. The first Ti's 6 bonds to O, of 1.82 to 2.11 Å, lengthen by between 0.00 and 0.15 Å.", "With the Fermi level at the valence-band top, the formation energy is 1.31 eV at a charge of 0. By these runs that charge is never stable.", "H₂ is taken as no richer than at 1000 K and 1 bar, and all else is at 0 K. Steam and hydrogen's other gaseous compounds are counted only as solids at 0 K, so in a crystal that hydrogen reduces easily the true formation energy is higher. With the Fermi level less than 1.82 eV above the valence-band top its energy is below zero, so it would form until it had pushed the Fermi level back.", "The remaining notes are on the crystal's structure and ground state.", "The crystal's relaxation moved far from the starting structure.", "The crystal lies 44 meV per atom above another structure of this formula, a measured one (COD 2107521) in space group P4mm."]}, "run_times": {"this_property": ["Our DFT code, r²SCAN single point (20 atoms, 30 k-points): 6 s on 4 vCPUs (AMD EPYC).", "Our DFT code, HSE06 single point with band energies (20 atoms, 16 k-points, bands at 3 k-points): 80 s on 16 vCPUs (Intel Xeon).", "Our DFT code, r²SCAN single point with band energies (20 atoms, 54 k-points, bands at 4 k-points): 16 s on 4 vCPUs (Intel Xeon).", "Our DFT code, r²SCAN DFPT Γ-point phonons, permittivity and Born charges with their ground state (20 atoms, 30 k-points, further k-points of its own for the field's response): 29 s on 16 vCPUs (AMD EPYC).", "pydefect, finite-size charge corrections, 16 runs: 2 to 4 s each on 4 vCPUs, summing to 36 s.", "Its runs, timed or not, include those on the perfect crystal, and any on an element, but not those behind its hull of competing phases."]}}